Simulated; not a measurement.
{"formula": "Cu2ZnSiSe0.417S3.583", "space_group": "Pmn2_1", "property": "random alloy", "of": {"alloy": "Cu2ZnSi(Se1-xSx)4", "x": 0.896}, "method": {"name": "r²SCAN on a special quasirandom cell of 96 atoms, at 0 K and without the entropy of mixing; the gap is HSE06's without spin–orbit coupling, self-consistent on one k-point, plus what a dense mesh adds in the end members, and with degenerate band edges averaged", "program": "The DFT code, and icet 4.0 for the arrangement", "known_error": "In our tests on 80 compounds of Cu or Ag, HSE06 missed the measured gap by 0.35 eV on average, and was usually too narrow; in 15 alloys, mostly of tetrahedral semiconductors, its bowing was 0.2 eV off on average."}, "notes": ["A point with no name holds a band edge of an end member, and in the alloy may lie on a valley's slope.", "The distances are means over each shared site's 4 nearest atoms.", "Se could take 3 kinds of site, and which it prefers wasn't sought.", "Coordinates of k are in the reciprocal axes of the conventional cell."], "values": {"band_gap_eV": 2.56, "band_gap_with_spin_orbit_eV": 2.55, "gap_type": "direct", "valence_top_at": "Γ", "conduction_bottom_at": "Γ", "gaps_to_the_conduction_edge_at_other_points_eV": {"near k = (0, 0, 0.4)": 2.84}, "bowing_at_this_x_eV": 0.1, "end_members_gaps_in_this_structure_eV": {"Cu2ZnSiSe4": 1.68, "Cu2ZnSiS4": 2.67}, "mixing_energy_meV_per_atom": 2.9, "interaction_parameter_eV_per_shared_site": 0.062, "formation_energy_eV_per_atom": -0.655, "density_g_per_cm3": 4.19, "volume_Å3_per_atom": 18.23, "volume_above_vegards_law_percent": 0.0, "mean_nearest_neighbour_distances_Å": {"Cu–Se": 2.41, "Cu–S": 2.29, "Zn–Se": 2.44, "Zn–S": 2.35, "Si–Se": 2.28, "Si–S": 2.15}}, "structure": {"cell": {"a": 7.359, "b": 6.446, "c": 6.149}, "sites": [["Cu", "4b", 0.2481, 0.1726, 0], ["Zn", "2a", 0, 0.3486, 0.4918], ["Si", "2a", 0, 0.6698, 0.9906], [{"Se": 0.104, "S": 0.896}, "2a", 0, 0.3548, 0.8747], [{"Se": 0.104, "S": 0.896}, "2a", 0, 0.6804, 0.3418], [{"Se": 0.104, "S": 0.896}, "4b", 0.2375, 0.8342, 0.8716]], "relaxed_in": "r²SCAN", "starting_structure": "one between the relaxed Cu2ZnSiSe4 and Cu2ZnSiS4, both begun in the structure of Cu2ZnSiSe4, which is a calculated one from the Materials Project"}, "ground_state": {"method": "r²SCAN", "program": "dft", "energy_above_hull_meV_per_atom": 5}, "notes_on_the_results": {"notes": ["The structure is the supercell's average, in Cu2ZnSiSe4's symmetry, and the atoms lie up to 0.17 Å from its sites. A learned potential took the relaxation's first steps, and DFT finished it.", "The formation energy is relative to fcc Cu, hcp Zn, diamond Si, orthorhombic S₈ and trigonal Se.", "The SiSe₂ on the hull lies 9 meV per atom below a measured form, which is in space group Ibam (COD 2107125)."]}, "run_times": {"this_property": ["r²SCAN single point, 3 runs (16 atoms): from 18 s (128 k-points) to 59 s (120 k-points) on 4 vCPUs, summing to 1.7 min.", "r²SCAN relaxation (16 atoms, 54 k-points, 5 steps): 54 s on 4 vCPUs (Intel Xeon 6975P-C).", "r²SCAN single point with band energies (16 atoms, 72 k-points, bands at 92 k-points): 1.9 min on 4 vCPUs (Intel Xeon 6975P-C).", "r²SCAN single point with band energies (16 atoms, 72 k-points, bands at 4 k-points): 8 s on 16 vCPUs (AMD EPYC).", "The learned potential PET-MAD, first guess at the structure, which DFT may not use (16 atoms): 38 s on 4 vCPUs (AMD EPYC).", "r²SCAN single point, 4 runs (16 atoms): from 19 s to 36 s (both of those: 48 k-points) on 4 vCPUs (AMD EPYC), summing to 1.8 min.", "r²SCAN relaxation (16 atoms, 36 k-points, 4 steps): 18 s on 4 vCPUs (AMD EPYC).", "r²SCAN relaxation (96 atoms, 2×2×2 k-mesh, 4 steps): 90 s on 16 vCPUs (AMD EPYC).", "r²SCAN single point with band energies, 2 runs: 13 s (16 atoms, 36 k-points, bands at 72 k-points) and 23 s (96 atoms, 1 k-point, bands at 3 k-points) on 16 vCPUs (AMD EPYC).", "r²SCAN single point with band energies, 3 runs (16 atoms): from 9 s to 14 s (both of those: 6 k-points, bands at 3 k-points) on 4 vCPUs (AMD EPYC), summing to 36 s.", "The learned potential PET-MAD, relaxations of the shaken end members, with the choice of their supercell (96 atoms): 52 s on 4 vCPUs (AMD EPYC).", "HSE06 single point with band energies, 4 runs (16 atoms, bands at 3 k-points): from 21 s (6 k-points) to 47 s (54 k-points) on 16 vCPUs (AMD EPYC), summing to 2.0 min.", "icet and the learned potential PET-MAD, search for a special quasirandom structure, and its relaxation to start DFT from (96 atoms): 53 s on 4 vCPUs (AMD EPYC).", "r²SCAN+SOC single point with band energies, 2 runs (16 atoms, 6 k-points, bands at 3 k-points): 24 to 38 s each on 4 vCPUs (AMD EPYC).", "HSE06 single point with unfolded bands (96 atoms, 1 k-point, bands at 3 k-points): 28 min on 16 vCPUs (AMD EPYC).", "Together these used 9.2 vCPU-hours.", "Its runs, timed or not, include those on its pure end members."]}}